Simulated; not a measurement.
{"formula": "SrGeF6", "space_group": "Fm-3m", "property": "band gap", "method": {"name": "HSE06, without phonons or spin–orbit coupling, but for the values that name the coupling", "program": "dft"}, "structure": {"cell": {"a": 8.411}, "sites": [["Sr", "4a", 0, 0, 0], ["Ge", "4b", 0.5, 0.5, 0.5], ["F", "24e", 0.2861, 0, 0]], "relaxed_in": "r²SCAN", "starting_structure": "a calculated one from the Open Quantum Materials Database"}, "values": {"band_gap_eV": 8.69, "gap_type": "direct", "valence_top_at": "Γ", "conduction_bottom_at": "Γ", "least_direct_gap_eV": 8.69, "band_gap_with_spin_orbit_eV": 8.68}, "ground_state": {"method": "r²SCAN", "program": "dft", "energy_above_hull_meV_per_atom": 33, "band_gap_eV": 7.29, "magnetic_order": "none"}, "notes_on_the_results": {"notes": ["The gap with spin–orbit coupling is HSE06's, less the 0.01 eV that the coupling takes from the gap in r²SCAN on this structure.", "The remaining notes are on the crystal's structure and ground state.", "The crystal lies 33 meV per atom above another structure of this formula, one built by analogy with a form of BaGeF₆, in space group R-3m."], "on_the_method": {"known_error": "In our tests on 19 halides to which it gave over 6 eV, HSE06 was 2 eV narrower than the measured gap on average."}}, "run_times": {"this_property": ["HSE06 single point (8 atoms, 4×4×4 k-mesh): 7 s on 16 vCPUs (AMD EPYC).", "r²SCAN+SOC single point with band energies (8 atoms, 4×4×4 k-mesh, with a search for the band edges over many further k-points): 7 s on 16 vCPUs (AMD EPYC).", "Together these used 3.7 vCPU-minutes.", "Of these, the runs added for a study of the band edges with spin–orbit coupling (methods run: r²SCAN+SOC) used 1.9 vCPU-minutes.", "A calculation may also rest on runs that weren't added for it."]}}